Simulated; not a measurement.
{"formula": "W2C", "space_group": "P-31m", "property": "dilute substitutional solute", "of": {"solute": "Au"}, "method": {"name": "r²SCAN supercell, relaxed in a fixed cell and corrected for its strain", "program": "dft", "known_error": "In pure non-magnetic metals, plain r²SCAN missed 22 measured heats of solution by 0.13 eV on average and up to 0.5, 32 changes of volume by 0.6 Å³ and up to 3.8, with transition metals' the worst, and 18 bindings with a vacancy by 0.07 eV and up to 0.2, and all three heats at saturation were 0.3 to 0.7 eV too high; no compound was checked."}, "notes": ["One atom of Au took the place of one of W or C in a supercell of 72 atoms that repeats every 9.5 Å, and the atoms were relaxed in the fixed cell. Each of three unlike sites was calculated.", "An element's sites are numbered in the order in which the structure lists them.", "The values leave out spin–orbit coupling."], "caution": "Some of these results are doubtful; see the notes after them.", "values": {"replaces": "W", "heat_of_solution_from_its_element_eV": 2.61, "chemical_potential_of_the_replaced_atom_for_that_heat_from_its_element_eV": 0.0, "heat_of_solution_at_saturation_eV": 2.61, "change_of_volume_Å3_per_solute_atom": 4.1}, "structure": {"cell": {"a": 5.226, "c": 4.744}, "sites": [["W", "6k", 0.3321, 0, 0.2476], ["C", "1a", 0, 0, 0], ["C", "2d", "1/3", "2/3", 0.5]], "relaxed_in": "r²SCAN", "starting_structure": "a calculated one from the Open Quantum Materials Database"}, "ground_state": {"method": "r²SCAN", "program": "dft", "energy_above_hull_meV_per_atom": 127, "magnetic_order": "none"}, "notes_on_the_results": {"notes": ["Its heat of solution on W is 2.61 eV, counted from fcc Au (space group Fm-3m). By these energies the host lies above a mixture of other phases, and so can't grow in equilibrium. The conditions that those would set stand in for its growth, with a chemical potential, counted from the element at 0 K, of 0.00 eV for W. The heat would be 5.29 eV on C1 and 6.10 eV on C2. None of the compounds of Au that were calculated would form first in that growth, so the heat at saturation is the same. The higher the heat at saturation, the less dissolves. The host lies 127 meV per atom above its competing phases of other formulas, and is taken as level with them for the chemical potentials, which is a convention: setting them by the host and some of those phases could move a heat by many times that much.", "With the Au on W, relaxing moves the nearest atoms: 3 C by 0.05 Å outwards on average. The Au ends 0.50 Å off the site, and as nearest neighbours has 3 C at 2.25 to 2.33 Å. By the cell's stress and the host's bulk modulus, each atom of Au would swell the crystal by 4.1 Å³, or 33% of a mean atom's volume. For the fixed cell's strain, 0.01 eV has been taken off its energy there. This state has no moments, and no run started with one on the solute.", "On C1 the Au would change the volume by +13.7 Å³, ends 2.01 Å off the site, and has 6 W at 2.48 to 2.64 Å and 1 C at 2.74 Å. On C2 it would change the volume by +18.9 Å³, ends 0.86 Å off the site, and has 8 W at 2.43 to 2.91 Å and 2 C at 2.82 Å.", "No site between the atoms was calculated. Each cell was relaxed again after the Au had been pushed 0.3 Å off its place, so that no symmetry could hold it. That lowered the cell's energy by 2.59 eV for the lone Au on C1 and 1.02 eV for the lone Au on C2, and the results above are for those forms. A lower form may still have been missed. Zero-point motion and the entropy of vibrations are left out.", "The remaining notes are on the crystal's structure and ground state.", "Another structure of this formula, one from the Materials Project in space group Pbcn, lies 16 meV per atom below the crystal."]}, "run_times": {"this_property": ["Choice of a supercell: 2 s on 16 vCPUs (AMD EPYC).", "r²SCAN single point, 5 runs: from 30 s (9 atoms, 1,536 k-points) to 18 min (72 atoms, 192 k-points) on 4 vCPUs, summing to 28 min.", "r²SCAN single point, 2 runs: 3 s (9 atoms, 1,536 k-points) and 5 s (72 atoms, 3×3×3 k-mesh, spin-polarised) on one H100 GPU.", "r²SCAN single point, 6 runs: from 7 s (9 atoms, 1,536 k-points) to 7.7 min (72 atoms, 192 k-points) on 16 vCPUs (AMD EPYC), summing to 24 min.", "r²SCAN relaxation in a fixed cell, 9 runs (72 atoms, 3×3×3 k-mesh): from 48 s (8 steps) to 5.9 min (14 steps) on 16 vCPUs, summing to 24 min.", "r²SCAN relaxation in a fixed cell, 2 runs (72 atoms, 3×3×3 k-mesh, 5 steps): 60 s to 2.3 min each on 4 vCPUs (Intel Xeon 6975P-C).", "Together these used 15 vCPU-hours and 8 s of an H100.", "Its runs, timed or not, include those on the perfect crystal, but not any shared ones behind its elements' energies and its competing phases."]}}